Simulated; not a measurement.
{"formula": "Ac4SeS5", "space_group": "Immm", "property": "spin–orbit splittings at the band edges", "method": {"name": "r²SCAN with spin–orbit coupling", "program": "dft", "known_error": "In our tests on 11 semiconductors with no atom heavier than tellurium, r²SCAN's split-off energies were typically 5% under the measured ones (in Carrier and Wei, arXiv:cond-mat/0403409), while its gaps are usually too narrow, and its spin splittings have had only one test against measurement (Sakano et al., arXiv:1205.3005)."}, "notes": ["The bands, and so the gap, were made self-consistent with spin–orbit coupling, with no atom moved.", "The crystal has an inversion, which with time reversal keeps every level twofold, so no band's spins are split.", "Coordinates of k are in the reciprocal axes of the conventional cell.", "The remaining notes are on the crystal's structure and ground state.", "The gap in r²SCAN+rVV10 is typically 20 to 30% too narrow, by our tests."], "values": {"r²SCAN_gap_without_the_coupling_eV": 1.45, "r²SCAN_gap_with_the_coupling_eV": 1.46, "valence_top_at": "near k = (0, 0.44, 0)", "conduction_bottom_at": "zone-boundary point k = (0, 0, 1)", "valence_spin_splitting_meV": 0, "valence_spin_splitting_coefficient_α_eV_Å": 0, "conduction_spin_splitting_meV": 0, "conduction_spin_splitting_coefficient_α_eV_Å": 0}, "structure": {"cell": {"a": 4.497, "b": 8.27, "c": 17.1}, "sites": [["Ac", "4g", 0, 0.2378, 0], ["Ac", "4i", 0, 0, 0.2871], ["Se", "2c", 0.5, 0.5, 0], ["S", "2b", 0, 0.5, 0.5], ["S", "8l", 0, 0.2719, 0.1683]], "relaxed_in": "r²SCAN+rVV10", "starting_structure": "a calculated one from the Alexandria database"}, "ground_state": {"method": "r²SCAN+rVV10", "program": "dft", "energy_above_hull_meV_per_atom": 112, "magnetic_order": "none"}, "notes_on_the_results": {"notes": ["Without the coupling, neither edge is a threefold level that lies clear of the other bands, so no split-off energy is given."]}, "run_times": {"this_property": ["r²SCAN single point, 2 runs (10 atoms): 18 s (45 k-points) and 32 s (135 k-points) on 4 vCPUs (Intel Xeon).", "r²SCAN single point with band energies, 2 runs (10 atoms, 45 k-points): 15 s (bands at 10 k-points) and 31 s (bands at 60 k-points) on 4 vCPUs (Intel Xeon).", "r²SCAN+SOC single point with band energies (10 atoms, 45 k-points, with a search for the band edges over many further k-points): 4.3 min on 16 vCPUs (Intel Xeon).", "Together these used 76 vCPU-minutes."]}}